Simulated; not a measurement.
{"formula": "KZnSbS3", "space_group": "P2_1/m", "property": "electric field gradients and quadrupole couplings", "method": {"name": "r²SCAN+rVV10", "program": "dft", "known_error": "In our tests on 74 crystals, 83 quadrupole couplings of various elements lay typically 10% from the measured ones, and within 25% four times in five, though small ones can be far off."}, "notes": ["The gradients are for atoms at rest. Vzz is the tensor's principal value of largest size. A coupling is the size of eQVzz/h, for the isotope's tabulated quadrupole moment Q (Stone, IAEA, INDC(NDS)-0833, 2021). A site's number counts its element's sites in the structure's order.", "Spin–orbit coupling is left out, which can move the gradients at and beside Sb. In our tests it moved some heavy elements' by next to nothing, and Bi's in Bi₂Se₃ by over half.", "The remaining notes are on the crystal's structure and ground state.", "The gap in r²SCAN+rVV10 is typically 20 to 30% too narrow, by our tests."], "structure": {"cell": {"a": 8.931, "b": 3.913, "c": 9.2, "beta": 99.25}, "sites": [["K", "2e", 0.1538, 0.25, 0.2063], ["Zn", "2e", 0.0967, 0.25, 0.5938], ["Sb", "2e", 0.6388, 0.25, 0.15], ["S", "2e", 0.1534, 0.25, 0.8516], ["S", "2e", 0.5939, 0.25, 0.8811], ["S", "2e", 0.8258, 0.25, 0.5145]], "relaxed_in": "r²SCAN+rVV10", "starting_structure": "a calculated one from the Alexandria database"}, "values": {"sites": {"K": {"Vzz_1e21_V_per_m2": -0.76, "asymmetry": 0.18, "isotope": "39K", "quadrupole_coupling_size_MHz": 1.11, "highest_NQR_line_MHz": 0.558}, "Zn": {"Vzz_1e21_V_per_m2": 1.48, "asymmetry": 0.56, "isotope": "67Zn", "quadrupole_coupling_size_MHz": 4.35, "highest_NQR_line_MHz": 1.24}, "Sb": {"Vzz_1e21_V_per_m2": -22.9, "asymmetry": 0.08, "Vzz_axis": "along c (towards a neighbouring S)", "isotope": "121Sb", "quadrupole_coupling_size_MHz": 301, "highest_NQR_line_MHz": 90.2}, "S1": {"Vzz_1e21_V_per_m2": -3.73, "asymmetry": 0.44, "isotope": "33S", "quadrupole_coupling_size_MHz": 6.25, "highest_NQR_line_MHz": 3.23}, "S2": {"Vzz_1e21_V_per_m2": 9.7, "asymmetry": 0.14, "isotope": "33S", "quadrupole_coupling_size_MHz": 16.3, "highest_NQR_line_MHz": 8.17}, "S3": {"Vzz_1e21_V_per_m2": 3.66, "asymmetry": 0.73, "isotope": "33S", "quadrupole_coupling_size_MHz": 6.14, "highest_NQR_line_MHz": 3.33}}}, "ground_state": {"method": "r²SCAN+rVV10", "program": "dft", "energy_above_hull_meV_per_atom": 57, "magnetic_order": "none"}, "notes_on_the_results": {"notes": ["By Löwdin's projections, Sb's p orbital along the axis of Vzz holds 0.86 electrons, and the two across it 0.74 each on average. These counts move charge from anions to cations, so they compare only between sites with like neighbours, and to about 0.03 electron. In our tests an imbalance of under 0.2 electron followed the gradient poorly."]}, "run_times": {"this_property": ["r²SCAN+rVV10 single point with electric field gradients (12 atoms, 120 k-points): 11 s on 16 vCPUs (Intel Xeon).", "r²SCAN+rVV10 single point (12 atoms, 120 k-points): 10 s on 16 vCPUs (Intel Xeon).", "Together these used 5.6 vCPU-minutes."]}}